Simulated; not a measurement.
{"series": "Substitutional Ge at the 30° Shockley partial in diamond-cubic elements", "what_changes": "the host", "about": "These values are gathered from the members' own records, and the series may have further members that aren't given here. A pair of members is compared in the methods that have both. The methods disagree on it if two put it in opposite orders, each by more than any stated margin, and it's otherwise too close to tell if one is within that margin. Signs are counted likewise. A percentage is null where the mean size is within the margin. Agreement between methods doesn't show that they're right.", "quantities": [{"quantity": "the binding energy at the best place found, with the Fermi level at mid-gap unless a note says otherwise, in eV (positive for attraction)", "methods_and_checks": ["Plane-wave PAW DFT, on periodic arrays of dislocations 1 to 4 nm apart. r²SCAN relaxed the structures, and the other methods are single points. This kind of calculation missed its small check against measurements. In Si, r²SCAN binds neutral O 44% and neutral B 90% more strongly than measured, and neutral Au 53% more weakly, though measurements average over sites. A weaker check of sites, mostly against images of nitride alloys, passed with 9 of 10: in eight cases in GaN, AlN and diamond (four from one experiment) r²SCAN puts the solute on the observed side of the core, as its size alone would, and in GaN it picks the dislocation that gathers more Al, but not the one that gathers more Mg. Binding energies in other hosts, and the charge levels, are unchecked."], "members": [{"member": "diamond", "r²SCAN": 2.1, "HSE06": 2.14, "dielectric-dependent r²SCAN hybrid": 2.14}, {"member": "Si", "r²SCAN": 0.06, "HSE06": 0.06, "dielectric-dependent r²SCAN hybrid": 0.06}], "agreement": {"margin": 0.03, "all methods": {"on_each_member's_sign": {"agree": 2, "disagree": 0}, "on_each_pair's_order": {"agree": 1, "disagree": 0}}, "HSE06 against r²SCAN": {"on_each_member's_sign": {"agree": 2, "disagree": 0}, "on_each_pair's_order": {"agree": 1, "disagree": 0}, "mean_difference": 0.02, "mean_absolute_difference_as_percent_of_the_mean_size": 1.9, "mean_absolute_difference_in_changes_between_members_as_percent_of_their_mean_size": 2.0}, "dielectric-dependent r²SCAN hybrid against r²SCAN": {"on_each_member's_sign": {"agree": 2, "disagree": 0}, "on_each_pair's_order": {"agree": 1, "disagree": 0}, "mean_difference": 0.02, "mean_absolute_difference_as_percent_of_the_mean_size": 1.9, "mean_absolute_difference_in_changes_between_members_as_percent_of_their_mean_size": 2.0}}}]}